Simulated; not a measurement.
{"formula": "K2PuBr6", "space_group": "C2/m", "property": "magnetic ground state among collinear orders", "method": {"name": "r²SCAN+rVV10", "program": "dft", "known_error": "On compounds of Ce, Yb and the actinides in our tests, it told rightly whether a magnet has a net moment or is an antiferromagnet in 29 of 41, and gave moments to 30 of 43 that have no magnetic order."}, "notes": ["The moments are spins alone, and a site's is that within a sphere whose radius is about 0.4 of its atom's shortest bond.", "A label such as Br1 counts that element's sites, in the structure's order.", "The values with spin–orbit coupling rest on a further run, with no atom moved and the spins started along c. All the others leave it out. A small change in an actinide's spin doesn't show that the coupling matters little.", "A partly filled 5f shell has several states in r²SCAN, and a calculation can end in one that is up to 0.1 eV per atom above the lowest, with another gap and another ranking of the magnetic orders.", "The moments on plutonium are the spins alone, without the orbital moment, which opposes the spin and is usually as large or larger. The real moments on plutonium, and their order, may be quite different, or they may vanish.", "r²SCAN puts the filled 5f levels of plutonium too high and the empty ones too low, so the real gap may be much wider than r²SCAN's, as it was by 1.5 to 2 eV in our tests of three dioxides."], "caution": "Some of these results are doubtful; see the notes after them.", "values": {"magnetic_order": "ferromagnetic", "kind_of_order_is_decided_in_this_method": false, "net_moment_μB_per_formula_unit": 4.0, "magnetisation_T": 0.15, "site_moments_μB": {"Pu": 4.0, "Br1": -0.04, "Br2": -0.04}, "with_spin_orbit": {"sizes_of_spin_moments_μB": {"Pu": 3.81}, "net_spin_moment_μB_per_formula_unit": 3.87}, "without_it_on_the_same_k_points": {"sizes_of_spin_moments_μB": {"Pu": 4.0}, "net_spin_moment_μB_per_formula_unit": 4.0}, "list_of_orders": [{"order": "spins opposed in 2/3 of the Pu–Pu pairs at 7.45 Å and half at 7.66 Å", "energy_meV_per_magnetic_atom": -0.4}, {"order": "parallel spins", "energy_meV_per_magnetic_atom": 0}, {"order": "spins opposed in 2/3 of the Pu–Pu pairs at 7.45 Å and none at 7.66 Å", "energy_meV_per_magnetic_atom": 0.1}, {"order": "spins opposed in 2/3 of the Pu–Pu pairs at 7.45 Å and all at 7.66 Å", "energy_meV_per_magnetic_atom": 0.9}]}, "structure": {"cell": {"a": 12.897, "b": 7.46, "c": 7.713, "beta": 124.48}, "sites": [["K", "4i", 0.2371, 0, 0.7246], ["Pu", "2a", 0, 0, 0], ["Br", "4i", 0.2528, 0, 0.1649], ["Br", "8j", 0.0477, 0.2529, 0.2964]], "relaxed_in": "r²SCAN+rVV10", "starting_structure": "a calculated one, made by putting other elements into a structure from the Materials Project or the Crystallography Open Database and relaxing it with the learned potential PET-OMat"}, "ground_state": {"method": "r²SCAN+rVV10", "program": "dft", "energy_above_hull_meV_per_atom": 13}, "notes_on_the_results": {"notes": ["By their coarse meshes of k-points, the list's energies can be several meV off.", "The crystal lies 13 meV per atom above another structure of this formula, one from Alexandria in space group P2_1/c.", "The magnetic order is undecided, since the lowest states are too close to rank with confidence. One of them has opposed spins and no net moment, and the values are for another. The spins lie 7.4 Å or more apart and hardly couple, so they would be paramagnetic at all but the lowest temperatures.", "No state is clearly lower than this one, of those found from five collinear starts. The list's distances and energies, per Pu, are from rougher runs with fewer k-points, on the structure relaxed from parallel spins. With the full k-points, and relaxed only where that promised a gain, the best other state lies 0.3 meV per Pu lower. That is so slight that parallel spins are shown by convention. The gap depends on the order: in r²SCAN+rVV10 and on the same k-points, another state, with opposed spins and no net moment, has a gap that is 0.07 eV wider. In the rougher runs, an opposed order at +1.3 meV per Pu has a gap in r²SCAN+rVV10 that is 0.16 eV wider than parallel spins'. The list leaves out further states, from +1.3 up."]}}